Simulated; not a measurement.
{"formula": "Zr12RhIn3", "space_group": "P4/mmm", "property": "relaxed structure and formation energy", "method": {"name": "r²SCAN", "program": "dft", "known_error": "On alloys and other crystals with few anions or none in our tests, it missed measured formation enthalpies by 0.05 eV per atom and volumes by 1.5% on average. Its competing phases and elements may have used any of our builds. Put on one zero, their energies agreed within 0.13 meV per atom in nine of ten, but about one magnetic run in fifty ended in another state."}, "notes": ["A learned potential took the relaxation's first steps, and DFT finished it. No distortion of lower symmetry was looked for, except any that an order of spins or orbitals brings, so the crystal may be unstable against one.", "The hull is built from a list of measured and predicted phases of these elements, in the same method. Most of those were relaxed by a learned potential and then loosely by DFT, which in a few left the potential's cell as it was.", "In our tests the cohesive energies of 22 transition metals missed by 0.4 eV per atom on average, and a compound carries its elements' errors in proportion.", "The states at the Fermi level are averaged over about 0.1 eV.", "A label such as Zr1 counts that element's sites, in the structure's order.", "The formation energy is relative to ω-Zr (lower in r²SCAN than its usual form), fcc Rh and tetragonal In.", "Our list of phases has no other structure of this formula, so none was compared."], "structure": {"cell": {"a": 4.497, "c": 17.205}, "sites": [["Zr", "1a", 0, 0, 0], ["Zr", "1b", 0, 0, 0.5], ["Zr", "2g", 0, 0, 0.2405], ["Zr", "4i", 0, 0.5, 0.1115], ["Zr", "4i", 0, 0.5, 0.3719], ["Rh", "1c", 0.5, 0.5, 0], ["In", "1d", 0.5, 0.5, 0.5], ["In", "2h", 0.5, 0.5, 0.242]], "relaxed_in": "r²SCAN", "before_relaxation": {"source": "a calculated one from the Alexandria database", "space_group": "P4/mmm", "cell": {"a": 4.491, "c": 17.367}, "sites": [["Zr", "1a", 0, 0, 0], ["Zr", "1b", 0, 0, 0.5], ["Zr", "2g", 0, 0, 0.2414], ["Zr", "4i", 0, 0.5, 0.1136], ["Zr", "4i", 0, 0.5, 0.3726], ["Rh", "1c", 0.5, 0.5, 0], ["In", "1d", 0.5, 0.5, 0.5], ["In", "2h", 0.5, 0.5, 0.2433]]}}, "values": {"formation_energy_eV_per_atom": -0.262, "energy_above_hull_meV_per_atom": 73, "cohesive_energy_eV_per_atom": 5.32, "band_gap_eV": 0.0, "states_at_fermi_level_per_eV_per_atom": 1.03, "unenhanced_sommerfeld_coefficient_mJ_per_K2_per_mol_of_atoms": 2.42, "density_g_per_cm3": 7.36, "volume_Å3_per_atom": 21.75, "magnetic_order": "none", "dimensions_of_bonding": 3, "is_polar": false, "nearest_neighbours_Å": {"Zr–Rh": 2.96, "Zr–Zr": 2.96, "Zr–In": 3.15}, "neighbours": {"Zr1": "8 Zr at 2.96 Å and 4 Rh at 3.18 Å [cuboctahedron]", "Zr2 and Zr3": "8 Zr at 3.15 to 3.19 Å and 4 In at 3.18 Å [cuboctahedron]", "Zr4": "8 Zr (2 at 2.96, 2 at 3.16 and 4 at 3.18 Å), 2 Rh at 2.96 Å and 2 In at 3.18 Å [cuboctahedron]", "Zr5": "8 Zr (2 at 3.15, 4 at 3.18 and 2 at 3.19 Å) and 4 In (2 at 3.15 and 2 at 3.17 Å) [cuboctahedron]", "Rh": "12 Zr (8 at 2.96 and 4 at 3.18 Å) [cuboctahedron]", "In1 and In2": "12 Zr at 3.15 to 3.18 Å [cuboctahedron]"}, "lowest_mixture_of_other_formulas": [{"formula": "Zr3In", "space_group": "Pm-3m", "share_of_atoms": 0.75, "formation_energy_eV_per_atom": -0.298, "structure_is_from": "the Materials Project"}, {"formula": "Zr7Rh3", "space_group": "P6_3mc", "share_of_atoms": 0.208, "formation_energy_eV_per_atom": -0.532, "structure_is_from": "Alexandria"}, {"formula": "Zr", "share_of_atoms": 0.042}], "energy_above_that_mixture_meV_per_atom": 73}, "notes_on_the_results": {"notes": ["No lower state came from starting with parallel or opposed spins."]}, "run_times": {"relaxation_and_ground_state": ["The learned potential PET-MAD, first guess at the structure, which DFT may not use (16 atoms): 12 s on 4 vCPUs (AMD EPYC).", "r²SCAN single point, 13 runs (16 atoms): from 15 s (98 k-points, light settings) to 71 s (98 k-points, spin-polarised, light settings) on 4 vCPUs (Intel Xeon), summing to 11 min.", "r²SCAN single point (16 atoms, 98 k-points, spin-polarised, light settings): 21 s on 16 vCPUs (Intel Xeon).", "r²SCAN relaxation (16 atoms, 128 k-points, 6 steps): 9 s on 16 vCPUs (AMD EPYC).", "r²SCAN single point with band energies (16 atoms, 144 k-points, bands at 77 k-points): 11 s on 16 vCPUs (AMD EPYC).", "Together these used 54 vCPU-minutes."]}}